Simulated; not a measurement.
{"stack_from_the_bottom_up": "Mo(110) | 4 atomic planes of RuAl(110) | Mo(110)", "subject": "The electrical resistance and the adhesion of a thin crystalline layer between two conductors, as at the floor of a via in a chip's wiring.", "series": ["Conductors on both sides of 4 atomic planes of RuAl(110) (what changes is the conductor, and with it the match of the lattices)", "Liners between two crystals of Mo(110) (what changes is the liner, which is one sheet, a film of about 1 nm, or a few such films)"], "method": {"structure": "Plane-wave PAW r²SCAN in our DFT code, at 0 K, with a smooth cutoff centred on 450 eV and no spin–orbit coupling. The slab has 56 atoms and 27 Å², with vacuum beyond it and a dipole correction. Its crystals share one plane lattice, at which each bulk was relaxed along the normal. Each lead's outer planes keep that bulk's spacing, and the upper ones move as one block. The rest was relaxed with 30 k-points in the plane and 0.2 eV of Gaussian smearing, without spin.", "search": "The learned potentials PET-MAD-XS and PET-MAD proposed forms, in 360 relaxations and short anneals. Those varied each crystal's translation and twin, and the number of each lead's atoms at its face (by whole formula units), which come from or go to its bulk. 2 of 2 independent searches ended within 0.01 J/m² of PET-MAD's lowest. r²SCAN relaxed 1 form, and the lowest that kept both leads' crystals whole is given. The faces, their terminations and orientation, and the repeat were chosen, and not searched. The interfaces were kept sharp, so mixing and reaction weren't tried.", "resistance": "Landauer transmission at zero bias between two semi-infinite perfect crystals, from plane-wave PAW DFT in our DFT code, in r²SCAN, PBEsol and LAK (the meta-GGA of Lebeda, Aschebrock and Kümmel), all on one structure. The junction's potential comes from a slab of 96 atoms, with about 15 Å or more of each crystal, k-points that span 38 Å or more, a Gaussian smearing of 0.1 eV and no search for lower electronic states. Each crystal's potential comes from a bulk run of its own. The plane waves fade out smoothly around 450 eV in r²SCAN, 360 eV in PBEsol and 570 eV in LAK. The conductance per area, G, is averaged over the electrons' energies at 300 K, with the atoms at rest, and is summed over 164 inequivalent k-points in r²SCAN, on a fixed mesh of 18×18. With G₁ and G₂ the perfect crystals' ballistic conductances, the specific resistance is 1/G − (1/G₁ + 1/G₂)/2, a formula that takes the arriving electrons' directions to be randomised. 1 fΩ m² is 10⁻¹⁵ Ω m².", "adhesion": "The work of adhesion parts two materials. A bare lead is left with a perfect, pure face, for which any atoms come from or go to its bulk, and a film stays on its other side. The stack has the same layers from both ends, so only its upper side was parted. Each half keeps the stack's plane lattice, and was shaken and relaxed by r²SCAN, with no search for reconstructions. The energies are single points with 64 k-points and 0.15 eV of smearing, extrapolated to none, each with a search for lower electronic states, which tries other magnetic orders in r²SCAN only. PBEsol and RPBE use r²SCAN's structures, scaled evenly to their own mean volume of the two leads."}, "checks_and_errors": {"resistance": "This method missed its lab check. On sharp joins of 27 pairs of elemental metals, the main method differed from the resistances measured in cold, mostly sputtered multilayers by a factor of 1.8 on average, with 16 too high, and several off by over threefold. A magnet counted by a quarter of the sum of its two spins' resistances. Without the 4 pairs that mix most in those samples the mean factor was 1.6. Where two pairs' measurements differ by over 75%, it ordered them rightly 83% of the time. Through a layer of h-BN it was many orders of magnitude under the one measurement, whose transferred sheet may not have been in clean contact. We found no usable measurement for a conducting liner, a residue or a compound's join. As a second code, SIESTA with TBtrans repeated 88 of our smaller junctions in PBEsol, on the same structures and by the same formula. Of those, 53 had a liner or residue, and 81 were drawn at random. It gave no result on 2 more. It hadn't finished 2 more. Our DFT code's whole resistance differed from SIESTA's by a median 1.9%, and by at most 17%.", "adhesion": "Works of adhesion missed our lab check, on 12 similar pairs, nearly all with Cu. Clean cells at 0 K differed from the measurements, most of which were made hot, by 99% of their size on average (10 too high).", "our_tests_of_these_stacks": "In 12 stacks, longer leads with refined k-points moved the resistance by under 4%, but by 9% through graphene. In eight, denser k-points moved the work by under 1%. Relaxing 4 Å more of each lead moved the work by up to 3%, and the resistance by up to 4% in six joins and by 5, 9 and 21% through three crystalline films. In 11 such stacks drawn at random, a search of twice the effort from another seed found a form over 0.01 J/m² lower once, by 0.08 J/m². The match matters more: Mo(001) | TiN(001) | Mo(001) had about three times the resistance and twice the adhesion with Mo[100] along TiN[110], atom for atom, as with their cube axes aligned, at 8:9 cells.", "limits": "The film has no vacancies or grain boundaries, and its atoms are at rest, so it lacks a real film's own resistivity, and its resistance needn't rise with its thickness. A real liner is often amorphous, off its formula or oxidised. A small repeat has no widely spaced misfit dislocations, and fixes the crystals' orientation and strain."}, "layers_in_r²SCAN": {"lower Mo": {"crystal": "bcc", "surface_cells": 4, "principal_strains_in_the_plane_percent": [-2.7, -2.7], "strain_along_the_normal_percent": 2.4}, "RuAl": {"crystal": "CsCl type", "surface_cells": 2, "principal_strains_in_the_plane_percent": [2.8, 2.8], "height_from_its_lowest_atom_to_its_highest_A": 6.39, "mean_and_largest_distance_of_an_atom_from_its_crystal's_site_A": [0.05, 0.09], "least_angle_between_its_closest_rows_and_those_of_the_crystal_below_deg": 0}, "upper Mo": {"crystal": "bcc", "surface_cells": 4, "principal_strains_in_the_plane_percent": [-2.7, -2.7], "strain_along_the_normal_percent": 2.4, "least_angle_between_its_closest_rows_and_those_of_the_crystal_below_deg": 0}, "atoms_added_to_the_lower_and_the_upper_lead's_perfect_face": [0, 0]}, "resistance": {"by_method": {"r²SCAN": {"specific_resistance_fOhm_m2": 5.59, "conductance_per_fOhm_m2": 0.1563, "perfect_crystal's_ballistic_conductance_per_fOhm_m2": 1.24, "percent_of_channels_reflected": 87.4, "change_in_the_resistance_on_every_other_k_point_percent": -1.7}, "PBEsol": {"specific_resistance_fOhm_m2": 5.09, "conductance_per_fOhm_m2": 0.1701, "perfect_crystal's_ballistic_conductance_per_fOhm_m2": 1.27, "percent_of_channels_reflected": 86.6, "change_in_the_resistance_on_every_other_k_point_percent": -1.9}, "LAK": {"specific_resistance_fOhm_m2": 6.19, "conductance_per_fOhm_m2": 0.1423, "perfect_crystal's_ballistic_conductance_per_fOhm_m2": 1.2, "percent_of_channels_reflected": 88.1, "change_in_the_resistance_on_every_other_k_point_percent": -0.1}}, "range_across_methods_as_percent_of_their_mean": 19.6, "what_it_adds_to_a_via_of_10_by_10_nm_in_r²SCAN_ohm": 55.9}, "adhesion": {"RuAl | upper Mo": {"work_of_adhesion_J_m2": {"r²SCAN": 5.6, "PBEsol": 5.77, "RPBE": 4.82}, "work_functions_of_the_parted_faces_in_r²SCAN_eV": {"lower half": 4.67, "upper half": 4.74}}}, "with_copper_for_comparison": {"Cu(111) | 4 atomic planes of RuAl(110) | Cu(111)": {"specific_resistance_fOhm_m2": {"r²SCAN": 1.92, "PBEsol": 1.72, "LDA": 1.71}, "work_of_adhesion_J_m2": {"r²SCAN": 3.15, "PBEsol": 3.33, "RPBE": 2.44}, "notes": ["r²SCAN's resistance is with spin, and with moments of up to 0.3 μB at or near the film. Without spin the same structure has 1.76 fΩ m² (8% less). PBEsol and LDA lost those moments, which may be an artefact of r²SCAN, so the value without spin is the one to compare across methods."]}}, "bonds_and_charges_in_r²SCAN": {"lower Mo | RuAl": {"spacing_of_the_two_first_layers_A": 2.2, "their_ranges_of_heights_A": [0.12, 0.11], "pairs_of_the_two_materials": {"Mo-Al": {"shortest_A": 2.77, "within_3.19_A": {"per_nm2": 30.1, "mean_A": 2.93}}, "Mo-Ru": {"shortest_A": 2.59, "within_3.48_A": {"per_nm2": 30.1, "mean_A": 2.84}}}, "atoms_at_the_interface": {"lower Mo": {"Mo": {"atoms": 4, "mean_bader_charge_e": 0.03}}, "RuAl": {"Ru": {"atoms": 2, "mean_bader_charge_e": -1.7}, "Al": {"atoms": 2, "mean_bader_charge_e": 1.9}}}}, "RuAl | upper Mo": {"spacing_of_the_two_first_layers_A": 2.2, "their_ranges_of_heights_A": [0.11, 0.12], "pairs_of_the_two_materials": {"Al-Mo": {"shortest_A": 2.77, "within_3.19_A": {"per_nm2": 30.1, "mean_A": 2.93}}, "Ru-Mo": {"shortest_A": 2.59, "within_3.48_A": {"per_nm2": 30.1, "mean_A": 2.84}}}, "atoms_at_the_interface": {"RuAl": {"Ru": {"atoms": 2, "mean_bader_charge_e": -1.7}, "Al": {"atoms": 2, "mean_bader_charge_e": 1.9}}, "upper Mo": {"Mo": {"atoms": 4, "mean_bader_charge_e": 0.03}}}}, "the leads' deeper relaxed planes": {"lower Mo": {"Mo": {"atoms": 8, "mean_bader_charge_e": 0.02}}, "upper Mo": {"Mo": {"atoms": 8, "mean_bader_charge_e": 0.02}}}, "net_bader_charge_e_per_nm2": {"lower Mo": 0.6, "RuAl": -1.2, "upper Mo": 0.6}}, "notes": ["r²SCAN found moments of up to 0.7 μB in the lower half, counting the slab's far faces. The other methods' single points lost them, so those moments may be an artefact of r²SCAN."], "structure": {"about": "The relaxed slab. Its first 8 atoms and its next 8 are perfect crystal, which the lower and the upper lead continue.", "cell_A": [[5.312, 0.0, 0.0], [-1.7707, 5.0082, 0.0], [0.0, 0.0, 42.0]], "atoms_A": [["Mo", 0.0, 0.0, 8.781], ["Mo", -0.885, 2.504, 8.781], ["Mo", 2.656, 0.0, 8.781], ["Mo", 1.771, 2.504, 8.781], ["Mo", 0.885, 1.252, 6.5], ["Mo", 0.0, 3.756, 6.5], ["Mo", 3.541, 1.252, 6.5], ["Mo", 2.656, 3.756, 6.5], ["Mo", 2.656, 3.756, 33.129], ["Mo", 3.542, 1.252, 33.129], ["Mo", 0.0, 3.756, 33.129], ["Mo", 0.886, 1.252, 33.129], ["Mo", 1.771, 2.504, 35.41], ["Mo", 2.656, 0.0, 35.41], ["Mo", -0.885, 2.504, 35.41], ["Mo", 0.0, 0.0, 35.41], ["Mo", 0.886, 1.252, 15.562], ["Mo", 0.0, 3.756, 15.679], ["Mo", 3.542, 1.252, 15.679], ["Mo", 2.656, 3.756, 15.562], ["Mo", 1.771, 2.504, 13.365], ["Mo", 2.656, 0.0, 13.318], ["Mo", -0.885, 2.504, 13.318], ["Mo", 0.0, 0.0, 13.365], ["Mo", 2.656, 3.756, 11.041], ["Mo", 3.541, 1.252, 11.083], ["Mo", 0.0, 3.756, 11.083], ["Mo", 0.885, 1.252, 11.041], ["Ru", 2.656, 0.0, 17.761], ["Ru", -0.885, 2.504, 17.761], ["Al", 1.771, 2.504, 17.874], ["Al", 0.0, 0.0, 17.874], ["Ru", 0.886, 1.252, 19.88], ["Ru", 2.656, 3.756, 19.88], ["Al", 0.0, 3.756, 19.97], ["Al", 3.542, 1.252, 19.97], ["Ru", -0.885, 2.504, 22.034], ["Ru", 2.656, 0.0, 22.034], ["Al", 0.0, 0.0, 21.944], ["Al", 1.771, 2.504, 21.944], ["Ru", 2.656, 3.756, 24.152], ["Ru", 0.886, 1.252, 24.152], ["Al", 3.542, 1.252, 24.04], ["Al", 0.0, 3.756, 24.04], ["Mo", 1.771, 2.504, 26.234], ["Mo", 2.656, 0.0, 26.351], ["Mo", -0.885, 2.504, 26.351], ["Mo", 0.0, 0.0, 26.234], ["Mo", 0.886, 1.252, 28.594], ["Mo", 0.0, 3.756, 28.547], ["Mo", 3.542, 1.252, 28.547], ["Mo", 2.656, 3.756, 28.594], ["Mo", 0.0, 0.0, 30.828], ["Mo", -0.885, 2.504, 30.87], ["Mo", 2.656, 0.0, 30.87], ["Mo", 1.771, 2.504, 30.828]]}, "run_times": ["r²SCAN relaxation of a bulk crystal, in our DFT code (1 atoms): 4 s on 8 vCPUs (AMD EPYC).", "r²SCAN relaxation of a bulk crystal, in our DFT code (2 atoms): 8 s on 16 vCPUs (AMD EPYC).", "r²SCAN relaxation of the bulk crystals on their common plane lattice, in our DFT code (2 atoms): 58 s on 16 vCPUs (AMD EPYC 9755).", "search for the stack's forms with the learned potentials PET-MAD-XS and PET-MAD, 2 runs (56 atoms): 160 to 231 s each on 16 vCPUs (AMD EPYC).", "r²SCAN relaxation of the stack, in our DFT code (56 atoms): 1,060 s on 16 vCPUs (Intel Xeon).", "r²SCAN single point, in our DFT code, 4 runs (20 to 56 atoms): 482 to 1,618 s each on 16 vCPUs (AMD EPYC, Intel Xeon).", "r²SCAN relaxation of one of the parted halves, in our DFT code, 3 runs (20 to 36 atoms): 28 to 224 s each on 16 vCPUs (AMD EPYC, Intel Xeon).", "PBEsol relaxation of a bulk crystal, in our DFT code (1 atoms): 6 s on 8 vCPUs (AMD EPYC).", "PBEsol single point, in our DFT code, 3 runs (20 to 56 atoms): 93 to 409 s each on 16 vCPUs (AMD EPYC, Intel Xeon).", "RPBE relaxation of a bulk crystal, in our DFT code (1 atoms): 6 s on 8 vCPUs (AMD EPYC).", "RPBE single point, in our DFT code, 3 runs (20 to 56 atoms): 115 to 296 s each on 16 vCPUs (AMD EPYC).", "r²SCAN transmission in our DFT code (96 atoms): 851 s on 32 vCPUs (Intel Xeon).", "PBEsol transmission in our DFT code (96 atoms): 573 s on 32 vCPUs (Intel Xeon).", "LAK transmission in our DFT code (96 atoms): 625 s on 32 vCPUs (Intel Xeon)."]}